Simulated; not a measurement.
{"formula": "Y2Pt4Zn5", "space_group": "Fmmm", "property": "orbital make-up of the electronic states", "method": {"name": "r²SCAN, with Löwdin's projections of the states", "program": "our DFT code", "known_error": "In our tests on 61 crystals, our DFT code and VASP agreed within 0.05 eV on a centre and 1 point on a share nine times in ten, but another choice of orbitals often changes a share by 10 to 60% of itself, and typically moves a centre by 0.1 eV, or by 0.3 for an early metal's d and 0.7 for a metal's p."}, "notes": ["Our DFT code projects the states on free atoms' orbitals, made orthogonal by Löwdin's method, and our own script averages over energy, so counts and shares are approximate.", "A shell's centre is the mean energy of the middle 80% of its filled states, over all its element's atoms, and its marks are the means around their 10% and 90% points. Its count includes its share of the bonds, so a formally empty shell has one too.", "In our tests against measurement (in arXiv:1505.05245 and arXiv:2007.11150), r²SCAN put the d states of Zn and Cd 1.6 to 3.2 eV too high.", "Energies are from the Fermi level, and states are counted down to −12 eV, or −17 for Y 4d and Zn 3d. A shell may have gaps between its marks, so its centre is a mean and needn't be a level. Weight in a distant band can pull a mark far out, and the centre too.", "Densities of states are of both spins, and are converged to about 5%, except beside narrow peaks and in dips. Those at the Fermi level are averaged over about 0.1 eV, so beside a steep edge they take in its tail.", "The d shell of Y is wide enough to take in part of the neighbours' states, so its weight in the filled states and at the Fermi level can be too high.", "These states are calculated without spin–orbit coupling, which would split Pt 5d."], "caution": "Some of these results are doubtful; see the notes after them.", "values": {"filled_shells": {"Y 4d": {"electrons_per_atom": 2.2, "centre_eV": -2.6, "lower_mark_eV": -6.2, "upper_mark_eV": -0.2}, "Pt 5d": {"electrons_per_atom": 9.2, "centre_eV": -3.27, "lower_mark_eV": -5.3, "upper_mark_eV": -1.7}, "Zn 3d": {"electrons_per_atom": 10.0, "centre_eV": -7.43, "lower_mark_eV": -7.9, "upper_mark_eV": -6.7}}, "states_at_the_fermi_level_per_eV_per_atom": 0.35, "mean_states_per_eV_per_atom_in_ranges_from_the_fermi_level": {"−1.5 to 0 eV": 0.49, "−0.3 to 0 eV": 0.49, "0 to 0.3 eV": 0.37, "0 to 1.5 eV": 0.35}, "shares_at_the_fermi_level_percent": {"Y 4d": 39, "Pt 5d": 14, "Zn 3d": 1, "the rest": 46}, "states_at_the_fermi_level_per_eV_per_atom_of_its_element": {"Y 4d": 0.76, "Pt 5d": 0.13, "Zn 3d": 0.009}}, "structure": {"cell": {"a": 5.22, "b": 9.23, "c": 16.355}, "sites": [["Y", "8i", 0, 0, 0.3489], ["Pt", "16m", 0, 0.1572, 0.1275], ["Zn", "4a", 0, 0, 0], ["Zn", "8e", 0.25, 0.25, 0], ["Zn", "8f", 0.25, 0.25, 0.25]], "relaxed_in": "r²SCAN", "starting_structure": "a calculated one from the Alexandria database"}, "ground_state": {"method": "r²SCAN", "program": "our DFT code", "energy_above_hull_meV_per_atom": 54, "magnetic_order": "none"}, "notes_on_the_results": {"notes": ["Within 1.5 eV of the Fermi level the density of states, per eV and atom and averaged over about 0.1 eV, is highest (1.33) at −1.45 eV. It stays above half of that from −1.63 to −1.27 eV, which reaches beyond those 1.5 eV. Within 1.5 eV of the Fermi level it is lowest (0.18) at +1.05 eV.", "The rest of the states lies in shells that aren't named, such as most elements' outer s, or in no orbital, as between the atoms. At the Fermi level it is so large that the named shells are a poor description. Most metals' empty p shells aren't projected on, so their neighbours' counts and shares take in part of that weight."]}, "run_times": {"this_property": ["Our DFT code, r²SCAN single point with density of states (11 atoms, 8×8×8 k-mesh, 15×15×15 k-mesh for the density of states): 44 s on 16 vCPUs (AMD EPYC)."]}}